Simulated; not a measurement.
{"formula": "MnIrZn2", "space_group": "P4/mmm", "property": "relaxed structure and formation energy", "method": {"name": "r²SCAN", "program": "dft", "known_error": "On magnetic metals in our tests, it missed measured formation enthalpies by 0.08 eV per atom and volumes by 2% on average. Its competing phases and elements may have used any of our builds. Put on one zero, their energies agreed within 0.13 meV per atom in nine of ten, but about one magnetic run in fifty ended in another state."}, "notes": ["A learned potential took the relaxation's first steps, and DFT finished it. No distortion of lower symmetry was looked for, except any that an order of spins or orbitals brings, so the crystal may be unstable against one.", "The values with spin–orbit coupling rest on a further run, with no atom moved and the spins started along c. All the others leave it out.", "The hull is built from a list of measured and predicted phases of these elements, in the same method. Most of those were relaxed by a learned potential and then loosely by DFT, which in a few left the potential's cell as it was.", "In our tests the cohesive energies of 22 transition metals missed by 0.4 eV per atom on average, and a compound carries its elements' errors in proportion.", "The states at the Fermi level are averaged over about 0.1 eV.", "The formation energy is relative to antiferromagnetic δ-Mn (lower in r²SCAN than its usual form), fcc Ir and hcp Zn.", "r²SCAN can give a metal moments that are too large, or that the real one lacks, and can choose the wrong order."], "caution": "Some of these results are doubtful; see the notes after them.", "values": {"formation_energy_eV_per_atom": -0.284, "energy_above_hull_meV_per_atom": 33, "cohesive_energy_eV_per_atom": 3.61, "band_gap_eV": 0.0, "states_at_fermi_level_per_eV_per_atom": 0.43, "unenhanced_sommerfeld_coefficient_mJ_per_K2_per_mol_of_atoms": 1.01, "density_g_per_cm3": 11.38, "volume_Å3_per_atom": 13.79, "magnetic_order": "antiferromagnetic", "kind_of_order_is_decided_in_this_method": true, "net_moment_μB_per_formula_unit": 0.0, "formation_energy_with_spin_orbit_eV_per_atom": -0.275, "band_gap_with_spin_orbit_eV": 0.0, "states_at_fermi_level_with_spin_orbit_per_eV_per_atom": 0.45, "dimensions_of_bonding": 3, "is_polar": false, "nearest_neighbours_Å": {"Ir–Zn": 2.69, "Mn–Zn": 2.69}, "neighbours": {"Mn": "8 Zn at 2.69 Å and 4 Ir at 2.69 Å [cuboctahedron]", "Ir": "8 Zn at 2.69 Å and 4 Mn at 2.69 Å [cuboctahedron]", "Zn": "4 Mn at 2.69 Å, 4 Ir at 2.69 Å and 4 Zn at 2.69 Å [cuboctahedron]"}, "shortest_distances_of_other_pairs_Å": {"Mn–Mn": 3.8, "Ir–Ir": 3.8}, "lowest_mixture_of_other_formulas": [{"formula": "IrZn4", "space_group": "C2/c", "share_of_atoms": 0.625, "formation_energy_eV_per_atom": -0.25, "structure_is_by_analogy": true}, {"formula": "Mn2Ir", "space_group": "Cmcm", "share_of_atoms": 0.375, "formation_energy_eV_per_atom": -0.408, "structure_is_from": "Alexandria"}], "energy_above_that_mixture_meV_per_atom": 25}, "structure": {"cell": {"a": 3.811, "c": 3.798}, "sites": [["Mn", "1a", 0, 0, 0], ["Ir", "1c", 0.5, 0.5, 0], ["Zn", "2e", 0, 0.5, 0.5]], "relaxed_in": "r²SCAN", "before_relaxation": {"source": "a calculated one from the Alexandria database", "space_group": "P4/mmm", "cell": {"a": 3.816, "c": 3.866}, "sites": [["Mn", "1a", 0, 0, 0], ["Ir", "1c", 0.5, 0.5, 0], ["Zn", "2e", 0, 0.5, 0.5]]}}, "notes_on_the_results": {"notes": ["The crystal lies 33 meV per atom above another structure of this formula, one built by analogy in space group Fm-3m. That structure has a formation energy of −0.317 eV per atom and 13.7 Å³ per atom, and is listed with 4 atoms in its primitive cell. On its own mesh of k-points, that structure's gap is zero in r²SCAN.", "In its magnetic order, a distortion strains the crystal by up to 1.0%, which is averaged out in the structure that is given."]}, "run_times": {"relaxation_and_ground_state": ["The learned potential PET-OMat, first guess at the structure, which DFT may not use (4 atoms): 9 s on 4 vCPUs (AMD EPYC).", "r²SCAN single point, 10 runs (spin-polarised): from 8 s (4 atoms, 150 k-points) to 24 s (8 atoms, 384 k-points, light settings) on 4 vCPUs (Intel Xeon), summing to 2.5 min.", "r²SCAN single point, 2 runs (spin-polarised): 7 s (8 atoms, 800 k-points) and 18 s (16 atoms, 256 k-points, light settings) on 16 vCPUs.", "r²SCAN relaxation (4 atoms, 686 k-points, spin-polarised, 5 steps): 18 s on 4 vCPUs (Intel Xeon).", "r²SCAN relaxation, 4 runs (spin-polarised): from 10 s (4 atoms, 3,718 k-points, 5 steps) to 21 s (8 atoms, 800 k-points, 4 steps) on 16 vCPUs, summing to 64 s.", "r²SCAN single point with band energies (8 atoms, 800 k-points, bands at 304 k-points, spin-polarised): 20 s on 16 vCPUs (Intel Xeon).", "r²SCAN single point with density of states (8 atoms, 160 k-points, 1,280-point k-mesh for the density of states, spin-polarised): 15 s on 16 vCPUs (Intel Xeon).", "r²SCAN+SOC single point with density of states (8 atoms, 160 k-points, 1,280-point k-mesh for the density of states): 41 s on 16 vCPUs (Intel Xeon).", "Together these used 56 vCPU-minutes."]}}